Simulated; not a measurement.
{"series": "A molecule breaks one of a surface atom's bonds (the etchant: HF; the proton's relay: H₂O; the surface: Si(100)-(2×1), with one H on each dimer atom; the site: 1; the atom's end groups: F; the atom's bonds to the solid: 3; the kind of bond: one to the solid)", "what_changes": "the atom's replaced neighbours, and where an atom has unlike bonds the one that breaks", "about": "These values are gathered from the members' own records, and the series may have further members that aren't given here. A pair of members is compared in the methods that have both. The methods disagree on it if two put it in opposite orders, each by more than any stated margin, and it's otherwise too close to tell if one is within that margin. Signs are counted likewise. A percentage is null where the mean size is within the margin. Agreement between methods doesn't show that they're right.", "quantities": [{"quantity": "the barrier from the lowest earlier minimum on the surface to the saddle, in eV", "methods_and_checks": [{"for": ["1 Ge, bond to *Ge (a back bond)", "1 Ge, bond to *Si (a back bond)", "1 Ge, bond to *SiH (a dimer bond)", "2 Ge, bond to *Ge (a back bond)", "2 Ge, bond to *SiH (a dimer bond)", "3 Ge, bond to *Ge (a back bond)", "3 Ge, bond to *GeH (a dimer bond)"], "about": "Plane-wave PAW DFT on slabs in the DFT code, with no zero-point terms. A learned potential proposed the structures, r²SCAN+rVV10 converged them, and any other method is a single point on those. Where 17 saddles from the same search were set against experiments, mostly for small molecules on silicon and metals, r²SCAN+rVV10's energy from the gas was off by 0.38 eV on average (70% of their mean size), and too low in 16. Against seven measured activation energies of eliminations from silanes, halodisilanes and germanes in the gas, r²SCAN+rVV10 with zero-point terms was off by 0.18 eV on average (8%), and missed our mark on the changes between like reactions (0.28 eV off, or about 100% of their mean size). On those molecules ωB97M-V (7%) and CCSD(T) (5%) met our marks. The highest step of one atom's removal didn't predict the measured activation energies of eight whole etches of Si and SiO₂, and missed our mark. Three of those, all by halogens or their atoms, had a stage for which no path to a stable product was found, and the other five were off by 0.8 eV on average (about 80%). RPBE has no dispersion term, so can put a state that dispersion binds, as it does a large adsorbed molecule, far too high. The methods' agreement is therefore also counted without it."}, {"for": ["none, bond to *Si (a back bond)", "none, bond to *SiH (a dimer bond)"], "about": "Plane-wave PAW DFT on slabs in the DFT code, with no zero-point terms. A learned potential proposed the structures, r²SCAN+rVV10 converged them, and any other method is a single point on those. Where 17 saddles from the same search were set against experiments, mostly for small molecules on silicon and metals, r²SCAN+rVV10's energy from the gas was off by 0.38 eV on average (70% of their mean size), and too low in 16. Against seven measured activation energies of eliminations from silanes, halodisilanes and germanes in the gas, r²SCAN+rVV10 with zero-point terms was off by 0.18 eV on average (8%), and missed our mark on the changes between like reactions (0.28 eV off, or about 100% of their mean size). On those molecules ωB97M-V (7%) and CCSD(T) (5%) met our marks. The highest step of one atom's removal didn't predict the measured activation energies of eight whole etches of Si and SiO₂, and missed our mark. Three of those, all by halogens or their atoms, had a stage for which no path to a stable product was found, and the other five were off by 0.8 eV on average (about 80%). RPBE has no dispersion term, so can put a state that dispersion binds, as it does a large adsorbed molecule, far too high. The methods' agreement is therefore also counted without it. A value “on a cluster” is a hybrid's on the slab, corrected to the named method on a cluster that is cut from it, and so isn't independent of that hybrid's."}], "members": [{"member": "1 Ge, bond to *Ge (a back bond)", "note": "Only a later part of the step has a saddle."}, {"member": "1 Ge, bond to *Si (a back bond)", "note": "Only a later part of the step has a saddle."}, {"member": "1 Ge, bond to *SiH (a dimer bond)", "note": "Its own record lists a doubt.", "r²SCAN+rVV10": 1.09, "HSE06-D3(BJ)": 1.13, "rev-vdW-DF2": 1.09, "RPBE": 1.19, "ωB97M-V": 1.21}, {"member": "2 Ge, bond to *Ge (a back bond)", "note": "Only a later part of the step has a saddle."}, {"member": "2 Ge, bond to *SiH (a dimer bond)", "note": "Its own record lists a doubt.", "r²SCAN+rVV10": 1.02, "HSE06-D3(BJ)": 1.09, "rev-vdW-DF2": 1.05, "RPBE": 1.45, "ωB97M-V": 1.13}, {"member": "3 Ge, bond to *Ge (a back bond)", "note": "Only a later part of the step has a saddle."}, {"member": "3 Ge, bond to *GeH (a dimer bond)", "note": "Only a later part of the step has a saddle."}, {"member": "none, bond to *Si (a back bond)", "note": "Only a later part of the step has a saddle."}, {"member": "none, bond to *SiH (a dimer bond)", "note": "Its own record lists a doubt.", "r²SCAN+rVV10": 1.09, "CCSD(T) on a cluster": 1.34, "HSE06-D3(BJ)": 1.16, "rev-vdW-DF2": 1.12, "RPBE": 1.42, "ωB97M-V": 1.21}], "agreement": {"margin": 0.03, "all methods but RPBE and CCSD(T) on a cluster": {"on_each_member's_sign": {"agree": 3, "disagree": 0}, "on_each_pair's_order": {"agree": 2, "disagree": 0, "too_close_to_tell": 1}}, "all methods": {"on_each_member's_sign": {"agree": 3, "disagree": 0}, "on_each_pair's_order": {"agree": 0, "disagree": 1, "too_close_to_tell": 2}}, "HSE06-D3(BJ) against r²SCAN+rVV10": {"on_each_member's_sign": {"agree": 3, "disagree": 0}, "on_each_pair's_order": {"agree": 2, "disagree": 0, "too_close_to_tell": 1}, "mean_difference": 0.06, "mean_absolute_difference_as_percent_of_the_mean_size": 5.6, "mean_absolute_difference_in_changes_between_members_as_percent_of_their_mean_size": 42.9}, "rev-vdW-DF2 against r²SCAN+rVV10": {"on_each_member's_sign": {"agree": 3, "disagree": 0}, "on_each_pair's_order": {"agree": 2, "disagree": 0, "too_close_to_tell": 1}, "mean_difference": 0.02, "mean_absolute_difference_as_percent_of_the_mean_size": 1.9, "mean_absolute_difference_in_changes_between_members_as_percent_of_their_mean_size": 42.9}, "ωB97M-V against r²SCAN+rVV10": {"on_each_member's_sign": {"agree": 3, "disagree": 0}, "on_each_pair's_order": {"agree": 2, "disagree": 0, "too_close_to_tell": 1}, "mean_difference": 0.117, "mean_absolute_difference_as_percent_of_the_mean_size": 10.9, "mean_absolute_difference_in_changes_between_members_as_percent_of_their_mean_size": 14.3}, "RPBE against r²SCAN+rVV10": {"on_each_member's_sign": {"agree": 3, "disagree": 0}, "on_each_pair's_order": {"agree": 0, "disagree": 1, "too_close_to_tell": 2}, "mean_difference": 0.287, "mean_absolute_difference_as_percent_of_the_mean_size": 26.9, "mean_absolute_difference_in_changes_between_members_as_percent_of_their_mean_size": 471.4}}}, {"quantity": "the largest rise on the whole way from the reactants to the products, any desorption included, in eV", "methods_and_checks": [{"for": ["1 Ge, bond to *Ge (a back bond)", "1 Ge, bond to *Si (a back bond)", "1 Ge, bond to *SiH (a dimer bond)", "2 Ge, bond to *Ge (a back bond)", "2 Ge, bond to *SiH (a dimer bond)", "3 Ge, bond to *Ge (a back bond)", "3 Ge, bond to *GeH (a dimer bond)"], "about": "Plane-wave PAW DFT on slabs in the DFT code, with no zero-point terms. A learned potential proposed the structures, r²SCAN+rVV10 converged them, and any other method is a single point on those. Where 17 saddles from the same search were set against experiments, mostly for small molecules on silicon and metals, r²SCAN+rVV10's energy from the gas was off by 0.38 eV on average (70% of their mean size), and too low in 16. Against seven measured activation energies of eliminations from silanes, halodisilanes and germanes in the gas, r²SCAN+rVV10 with zero-point terms was off by 0.18 eV on average (8%), and missed our mark on the changes between like reactions (0.28 eV off, or about 100% of their mean size). On those molecules ωB97M-V (7%) and CCSD(T) (5%) met our marks. The highest step of one atom's removal didn't predict the measured activation energies of eight whole etches of Si and SiO₂, and missed our mark. Three of those, all by halogens or their atoms, had a stage for which no path to a stable product was found, and the other five were off by 0.8 eV on average (about 80%). RPBE has no dispersion term, so can put a state that dispersion binds, as it does a large adsorbed molecule, far too high. The methods' agreement is therefore also counted without it."}, {"for": ["none, bond to *Si (a back bond)", "none, bond to *SiH (a dimer bond)"], "about": "Plane-wave PAW DFT on slabs in the DFT code, with no zero-point terms. A learned potential proposed the structures, r²SCAN+rVV10 converged them, and any other method is a single point on those. Where 17 saddles from the same search were set against experiments, mostly for small molecules on silicon and metals, r²SCAN+rVV10's energy from the gas was off by 0.38 eV on average (70% of their mean size), and too low in 16. Against seven measured activation energies of eliminations from silanes, halodisilanes and germanes in the gas, r²SCAN+rVV10 with zero-point terms was off by 0.18 eV on average (8%), and missed our mark on the changes between like reactions (0.28 eV off, or about 100% of their mean size). On those molecules ωB97M-V (7%) and CCSD(T) (5%) met our marks. The highest step of one atom's removal didn't predict the measured activation energies of eight whole etches of Si and SiO₂, and missed our mark. Three of those, all by halogens or their atoms, had a stage for which no path to a stable product was found, and the other five were off by 0.8 eV on average (about 80%). RPBE has no dispersion term, so can put a state that dispersion binds, as it does a large adsorbed molecule, far too high. The methods' agreement is therefore also counted without it. A value “on a cluster” is a hybrid's on the slab, corrected to the named method on a cluster that is cut from it, and so isn't independent of that hybrid's."}], "members": [{"member": "1 Ge, bond to *Ge (a back bond)", "note": "Only a later part of the step has a saddle."}, {"member": "1 Ge, bond to *Si (a back bond)", "note": "Only a later part of the step has a saddle."}, {"member": "1 Ge, bond to *SiH (a dimer bond)", "note": "Its own record lists a doubt.", "r²SCAN+rVV10": 1.09, "HSE06-D3(BJ)": 1.13, "rev-vdW-DF2": 1.09, "RPBE": 1.19, "ωB97M-V": 1.21}, {"member": "2 Ge, bond to *Ge (a back bond)", "note": "Only a later part of the step has a saddle."}, {"member": "2 Ge, bond to *SiH (a dimer bond)", "note": "Its own record lists a doubt.", "r²SCAN+rVV10": 1.02, "HSE06-D3(BJ)": 1.09, "rev-vdW-DF2": 1.05, "RPBE": 1.45, "ωB97M-V": 1.13}, {"member": "3 Ge, bond to *Ge (a back bond)", "note": "Only a later part of the step has a saddle."}, {"member": "3 Ge, bond to *GeH (a dimer bond)", "note": "Only a later part of the step has a saddle."}, {"member": "none, bond to *Si (a back bond)", "note": "Only a later part of the step has a saddle."}, {"member": "none, bond to *SiH (a dimer bond)", "note": "Its own record lists a doubt.", "r²SCAN+rVV10": 1.09, "CCSD(T) on a cluster": 1.34, "HSE06-D3(BJ)": 1.16, "rev-vdW-DF2": 1.12, "RPBE": 1.42, "ωB97M-V": 1.21}], "agreement": {"margin": 0.03, "all methods but RPBE and CCSD(T) on a cluster": {"on_each_member's_sign": {"agree": 3, "disagree": 0}, "on_each_pair's_order": {"agree": 2, "disagree": 0, "too_close_to_tell": 1}}, "all methods": {"on_each_member's_sign": {"agree": 3, "disagree": 0}, "on_each_pair's_order": {"agree": 0, "disagree": 1, "too_close_to_tell": 2}}, "HSE06-D3(BJ) against r²SCAN+rVV10": {"on_each_member's_sign": {"agree": 3, "disagree": 0}, "on_each_pair's_order": {"agree": 2, "disagree": 0, "too_close_to_tell": 1}, "mean_difference": 0.06, "mean_absolute_difference_as_percent_of_the_mean_size": 5.6, "mean_absolute_difference_in_changes_between_members_as_percent_of_their_mean_size": 42.9}, "rev-vdW-DF2 against r²SCAN+rVV10": {"on_each_member's_sign": {"agree": 3, "disagree": 0}, "on_each_pair's_order": {"agree": 2, "disagree": 0, "too_close_to_tell": 1}, "mean_difference": 0.02, "mean_absolute_difference_as_percent_of_the_mean_size": 1.9, "mean_absolute_difference_in_changes_between_members_as_percent_of_their_mean_size": 42.9}, "ωB97M-V against r²SCAN+rVV10": {"on_each_member's_sign": {"agree": 3, "disagree": 0}, "on_each_pair's_order": {"agree": 2, "disagree": 0, "too_close_to_tell": 1}, "mean_difference": 0.117, "mean_absolute_difference_as_percent_of_the_mean_size": 10.9, "mean_absolute_difference_in_changes_between_members_as_percent_of_their_mean_size": 14.3}, "RPBE against r²SCAN+rVV10": {"on_each_member's_sign": {"agree": 3, "disagree": 0}, "on_each_pair's_order": {"agree": 0, "disagree": 1, "too_close_to_tell": 2}, "mean_difference": 0.287, "mean_absolute_difference_as_percent_of_the_mean_size": 26.9, "mean_absolute_difference_in_changes_between_members_as_percent_of_their_mean_size": 471.4}}}, {"quantity": "the saddle's energy from the gas, in eV", "methods_and_checks": [{"for": ["1 Ge, bond to *Ge (a back bond)", "1 Ge, bond to *Si (a back bond)", "1 Ge, bond to *SiH (a dimer bond)", "2 Ge, bond to *Ge (a back bond)", "2 Ge, bond to *SiH (a dimer bond)", "3 Ge, bond to *Ge (a back bond)", "3 Ge, bond to *GeH (a dimer bond)"], "about": "Plane-wave PAW DFT on slabs in the DFT code, with no zero-point terms. A learned potential proposed the structures, r²SCAN+rVV10 converged them, and any other method is a single point on those. Where 17 saddles from the same search were set against experiments, mostly for small molecules on silicon and metals, r²SCAN+rVV10's energy from the gas was off by 0.38 eV on average (70% of their mean size), and too low in 16. Against seven measured activation energies of eliminations from silanes, halodisilanes and germanes in the gas, r²SCAN+rVV10 with zero-point terms was off by 0.18 eV on average (8%), and missed our mark on the changes between like reactions (0.28 eV off, or about 100% of their mean size). On those molecules ωB97M-V (7%) and CCSD(T) (5%) met our marks. The highest step of one atom's removal didn't predict the measured activation energies of eight whole etches of Si and SiO₂, and missed our mark. Three of those, all by halogens or their atoms, had a stage for which no path to a stable product was found, and the other five were off by 0.8 eV on average (about 80%). RPBE has no dispersion term, so can put a state that dispersion binds, as it does a large adsorbed molecule, far too high. The methods' agreement is therefore also counted without it."}, {"for": ["none, bond to *Si (a back bond)", "none, bond to *SiH (a dimer bond)"], "about": "Plane-wave PAW DFT on slabs in the DFT code, with no zero-point terms. A learned potential proposed the structures, r²SCAN+rVV10 converged them, and any other method is a single point on those. Where 17 saddles from the same search were set against experiments, mostly for small molecules on silicon and metals, r²SCAN+rVV10's energy from the gas was off by 0.38 eV on average (70% of their mean size), and too low in 16. Against seven measured activation energies of eliminations from silanes, halodisilanes and germanes in the gas, r²SCAN+rVV10 with zero-point terms was off by 0.18 eV on average (8%), and missed our mark on the changes between like reactions (0.28 eV off, or about 100% of their mean size). On those molecules ωB97M-V (7%) and CCSD(T) (5%) met our marks. The highest step of one atom's removal didn't predict the measured activation energies of eight whole etches of Si and SiO₂, and missed our mark. Three of those, all by halogens or their atoms, had a stage for which no path to a stable product was found, and the other five were off by 0.8 eV on average (about 80%). RPBE has no dispersion term, so can put a state that dispersion binds, as it does a large adsorbed molecule, far too high. The methods' agreement is therefore also counted without it. A value “on a cluster” is a hybrid's on the slab, corrected to the named method on a cluster that is cut from it, and so isn't independent of that hybrid's."}], "members": [{"member": "1 Ge, bond to *Ge (a back bond)", "note": "Only a later part of the step has a saddle."}, {"member": "1 Ge, bond to *Si (a back bond)", "note": "Only a later part of the step has a saddle."}, {"member": "1 Ge, bond to *SiH (a dimer bond)", "note": "Its own record lists a doubt.", "r²SCAN+rVV10": 0.17, "HSE06-D3(BJ)": 0.34, "rev-vdW-DF2": 0.29, "RPBE": 1.14, "ωB97M-V": 0.35}, {"member": "2 Ge, bond to *Ge (a back bond)", "note": "Only a later part of the step has a saddle."}, {"member": "2 Ge, bond to *SiH (a dimer bond)", "note": "Its own record lists a doubt.", "r²SCAN+rVV10": 0.19, "HSE06-D3(BJ)": 0.36, "rev-vdW-DF2": 0.31, "RPBE": 1.15, "ωB97M-V": 0.36}, {"member": "3 Ge, bond to *Ge (a back bond)", "note": "Only a later part of the step has a saddle."}, {"member": "3 Ge, bond to *GeH (a dimer bond)", "note": "Only a later part of the step has a saddle."}, {"member": "none, bond to *Si (a back bond)", "note": "Only a later part of the step has a saddle."}, {"member": "none, bond to *SiH (a dimer bond)", "note": "Its own record lists a doubt.", "r²SCAN+rVV10": 0.17, "CCSD(T) on a cluster": 0.53, "HSE06-D3(BJ)": 0.34, "rev-vdW-DF2": 0.29, "RPBE": 1.14, "ωB97M-V": 0.35}], "agreement": {"margin": 0.03, "all methods but RPBE and CCSD(T) on a cluster": {"on_each_member's_sign": {"agree": 3, "disagree": 0}, "on_each_pair's_order": {"agree": 0, "disagree": 0, "too_close_to_tell": 3}}, "all methods": {"on_each_member's_sign": {"agree": 3, "disagree": 0}, "on_each_pair's_order": {"agree": 0, "disagree": 0, "too_close_to_tell": 3}}, "HSE06-D3(BJ) against r²SCAN+rVV10": {"on_each_member's_sign": {"agree": 3, "disagree": 0}, "on_each_pair's_order": {"agree": 0, "disagree": 0, "too_close_to_tell": 3}, "mean_difference": 0.17, "mean_absolute_difference_as_percent_of_the_mean_size": 96.2, "mean_absolute_difference_in_changes_between_members_as_percent_of_their_mean_size": null}, "rev-vdW-DF2 against r²SCAN+rVV10": {"on_each_member's_sign": {"agree": 3, "disagree": 0}, "on_each_pair's_order": {"agree": 0, "disagree": 0, "too_close_to_tell": 3}, "mean_difference": 0.12, "mean_absolute_difference_as_percent_of_the_mean_size": 67.9, "mean_absolute_difference_in_changes_between_members_as_percent_of_their_mean_size": null}, "ωB97M-V against r²SCAN+rVV10": {"on_each_member's_sign": {"agree": 3, "disagree": 0}, "on_each_pair's_order": {"agree": 0, "disagree": 0, "too_close_to_tell": 3}, "mean_difference": 0.177, "mean_absolute_difference_as_percent_of_the_mean_size": 100.0, "mean_absolute_difference_in_changes_between_members_as_percent_of_their_mean_size": null}, "RPBE against r²SCAN+rVV10": {"on_each_member's_sign": {"agree": 3, "disagree": 0}, "on_each_pair's_order": {"agree": 0, "disagree": 0, "too_close_to_tell": 3}, "mean_difference": 0.967, "mean_absolute_difference_as_percent_of_the_mean_size": 547.2, "mean_absolute_difference_in_changes_between_members_as_percent_of_their_mean_size": null}}}, {"quantity": "the adsorption energy, in eV", "methods_and_checks": [{"for": ["1 Ge, bond to *Ge (a back bond)", "1 Ge, bond to *Si (a back bond)", "1 Ge, bond to *SiH (a dimer bond)", "2 Ge, bond to *Ge (a back bond)", "2 Ge, bond to *SiH (a dimer bond)", "3 Ge, bond to *Ge (a back bond)", "3 Ge, bond to *GeH (a dimer bond)"], "about": "Plane-wave PAW DFT on slabs in the DFT code, with no zero-point terms. A learned potential proposed the structures, r²SCAN+rVV10 converged them, and any other method is a single point on those. Where 17 saddles from the same search were set against experiments, mostly for small molecules on silicon and metals, r²SCAN+rVV10's energy from the gas was off by 0.38 eV on average (70% of their mean size), and too low in 16. Against seven measured activation energies of eliminations from silanes, halodisilanes and germanes in the gas, r²SCAN+rVV10 with zero-point terms was off by 0.18 eV on average (8%), and missed our mark on the changes between like reactions (0.28 eV off, or about 100% of their mean size). On those molecules ωB97M-V (7%) and CCSD(T) (5%) met our marks. The highest step of one atom's removal didn't predict the measured activation energies of eight whole etches of Si and SiO₂, and missed our mark. Three of those, all by halogens or their atoms, had a stage for which no path to a stable product was found, and the other five were off by 0.8 eV on average (about 80%). RPBE has no dispersion term, so can put a state that dispersion binds, as it does a large adsorbed molecule, far too high. The methods' agreement is therefore also counted without it."}, {"for": ["none, bond to *Si (a back bond)", "none, bond to *SiH (a dimer bond)"], "about": "Plane-wave PAW DFT on slabs in the DFT code, with no zero-point terms. A learned potential proposed the structures, r²SCAN+rVV10 converged them, and any other method is a single point on those. Where 17 saddles from the same search were set against experiments, mostly for small molecules on silicon and metals, r²SCAN+rVV10's energy from the gas was off by 0.38 eV on average (70% of their mean size), and too low in 16. Against seven measured activation energies of eliminations from silanes, halodisilanes and germanes in the gas, r²SCAN+rVV10 with zero-point terms was off by 0.18 eV on average (8%), and missed our mark on the changes between like reactions (0.28 eV off, or about 100% of their mean size). On those molecules ωB97M-V (7%) and CCSD(T) (5%) met our marks. The highest step of one atom's removal didn't predict the measured activation energies of eight whole etches of Si and SiO₂, and missed our mark. Three of those, all by halogens or their atoms, had a stage for which no path to a stable product was found, and the other five were off by 0.8 eV on average (about 80%). RPBE has no dispersion term, so can put a state that dispersion binds, as it does a large adsorbed molecule, far too high. The methods' agreement is therefore also counted without it. A value “on a cluster” is a hybrid's on the slab, corrected to the named method on a cluster that is cut from it, and so isn't independent of that hybrid's."}], "members": [{"member": "1 Ge, bond to *Ge (a back bond)", "note": "Its own record lists a doubt. Its path starts with one bond already parted, for which no saddle was located.", "r²SCAN+rVV10": -0.91, "HSE06-D3(BJ)": -0.79, "rev-vdW-DF2": -0.8, "RPBE": -0.06, "ωB97M-V": -0.86}, {"member": "1 Ge, bond to *Si (a back bond)", "note": "Its own record lists a doubt. Its path starts with one bond already parted, for which no saddle was located.", "r²SCAN+rVV10": -0.88, "HSE06-D3(BJ)": -0.78, "rev-vdW-DF2": -0.8, "RPBE": -0.27, "ωB97M-V": -0.84}, {"member": "1 Ge, bond to *SiH (a dimer bond)", "note": "Its own record lists a doubt.", "r²SCAN+rVV10": -0.91, "HSE06-D3(BJ)": -0.79, "rev-vdW-DF2": -0.8, "RPBE": -0.06, "ωB97M-V": -0.86}, {"member": "2 Ge, bond to *Ge (a back bond)", "note": "Its own record lists a doubt. Its path starts with one bond already parted, for which no saddle was located.", "r²SCAN+rVV10": -0.9, "HSE06-D3(BJ)": -0.78, "rev-vdW-DF2": -0.78, "RPBE": -0.04, "ωB97M-V": -0.85}, {"member": "2 Ge, bond to *SiH (a dimer bond)", "note": "Its own record lists a doubt.", "r²SCAN+rVV10": -0.83, "HSE06-D3(BJ)": -0.73, "rev-vdW-DF2": -0.74, "RPBE": -0.3}, {"member": "3 Ge, bond to *Ge (a back bond)", "note": "Its own record lists a doubt. Its path starts with one bond already parted, for which no saddle was located.", "r²SCAN+rVV10": -0.9, "rev-vdW-DF2": -0.78, "RPBE": -0.03, "ωB97M-V": -0.85}, {"member": "3 Ge, bond to *GeH (a dimer bond)", "note": "Its own record lists a doubt. Its path starts with one bond already parted, for which no saddle was located.", "r²SCAN+rVV10": -0.83, "HSE06-D3(BJ)": -0.72, "rev-vdW-DF2": -0.73, "RPBE": -0.28}, {"member": "none, bond to *Si (a back bond)", "note": "Its own record lists a doubt. Its path starts with one bond already parted, for which no saddle was located.", "r²SCAN+rVV10": -0.91, "CCSD(T) on a cluster": -0.8, "HSE06-D3(BJ)": -0.81, "rev-vdW-DF2": -0.83, "RPBE": -0.28, "ωB97M-V": -0.86}, {"member": "none, bond to *SiH (a dimer bond)", "note": "Its own record lists a doubt.", "r²SCAN+rVV10": -0.91, "CCSD(T) on a cluster": -0.81, "HSE06-D3(BJ)": -0.81, "rev-vdW-DF2": -0.83, "RPBE": -0.28, "ωB97M-V": -0.86}]}, {"quantity": "the reaction energy, in eV", "methods_and_checks": [{"for": ["1 Ge, bond to *Ge (a back bond)", "1 Ge, bond to *Si (a back bond)", "1 Ge, bond to *SiH (a dimer bond)", "2 Ge, bond to *Ge (a back bond)", "2 Ge, bond to *SiH (a dimer bond)", "3 Ge, bond to *Ge (a back bond)", "3 Ge, bond to *GeH (a dimer bond)"], "about": "Plane-wave PAW DFT on slabs in the DFT code, with no zero-point terms. A learned potential proposed the structures, r²SCAN+rVV10 converged them, and any other method is a single point on those. Where 17 saddles from the same search were set against experiments, mostly for small molecules on silicon and metals, r²SCAN+rVV10's energy from the gas was off by 0.38 eV on average (70% of their mean size), and too low in 16. Against seven measured activation energies of eliminations from silanes, halodisilanes and germanes in the gas, r²SCAN+rVV10 with zero-point terms was off by 0.18 eV on average (8%), and missed our mark on the changes between like reactions (0.28 eV off, or about 100% of their mean size). On those molecules ωB97M-V (7%) and CCSD(T) (5%) met our marks. The highest step of one atom's removal didn't predict the measured activation energies of eight whole etches of Si and SiO₂, and missed our mark. Three of those, all by halogens or their atoms, had a stage for which no path to a stable product was found, and the other five were off by 0.8 eV on average (about 80%). RPBE has no dispersion term, so can put a state that dispersion binds, as it does a large adsorbed molecule, far too high. The methods' agreement is therefore also counted without it."}, {"for": ["none, bond to *Si (a back bond)", "none, bond to *SiH (a dimer bond)"], "about": "Plane-wave PAW DFT on slabs in the DFT code, with no zero-point terms. A learned potential proposed the structures, r²SCAN+rVV10 converged them, and any other method is a single point on those. Where 17 saddles from the same search were set against experiments, mostly for small molecules on silicon and metals, r²SCAN+rVV10's energy from the gas was off by 0.38 eV on average (70% of their mean size), and too low in 16. Against seven measured activation energies of eliminations from silanes, halodisilanes and germanes in the gas, r²SCAN+rVV10 with zero-point terms was off by 0.18 eV on average (8%), and missed our mark on the changes between like reactions (0.28 eV off, or about 100% of their mean size). On those molecules ωB97M-V (7%) and CCSD(T) (5%) met our marks. The highest step of one atom's removal didn't predict the measured activation energies of eight whole etches of Si and SiO₂, and missed our mark. Three of those, all by halogens or their atoms, had a stage for which no path to a stable product was found, and the other five were off by 0.8 eV on average (about 80%). RPBE has no dispersion term, so can put a state that dispersion binds, as it does a large adsorbed molecule, far too high. The methods' agreement is therefore also counted without it. A value “on a cluster” is a hybrid's on the slab, corrected to the named method on a cluster that is cut from it, and so isn't independent of that hybrid's."}], "members": [{"member": "1 Ge, bond to *Ge (a back bond)", "note": "Its own record lists a doubt.", "r²SCAN+rVV10": -0.73, "HSE06-D3(BJ)": -0.5, "rev-vdW-DF2": -0.58, "RPBE": -0.19, "ωB97M-V": -0.7}, {"member": "1 Ge, bond to *Si (a back bond)", "note": "Its own record lists a doubt.", "r²SCAN+rVV10": -0.9, "HSE06-D3(BJ)": -0.67, "rev-vdW-DF2": -0.78, "RPBE": -0.38, "ωB97M-V": -0.92}, {"member": "1 Ge, bond to *SiH (a dimer bond)", "note": "Its own record lists a doubt.", "r²SCAN+rVV10": -1.59, "HSE06-D3(BJ)": -1.38, "rev-vdW-DF2": -1.43, "RPBE": -0.97, "ωB97M-V": -1.64}, {"member": "2 Ge, bond to *Ge (a back bond)", "note": "Its own record lists a doubt.", "HSE06-D3(BJ)": -0.53, "rev-vdW-DF2": -0.63, "RPBE": -0.24, "ωB97M-V": -0.73}, {"member": "2 Ge, bond to *SiH (a dimer bond)", "note": "Its own record lists a doubt.", "r²SCAN+rVV10": -1.59, "HSE06-D3(BJ)": -1.38, "rev-vdW-DF2": -1.43, "RPBE": -0.97, "ωB97M-V": -1.65}, {"member": "3 Ge, bond to *Ge (a back bond)", "note": "Its own record lists a doubt.", "HSE06-D3(BJ)": -0.53, "rev-vdW-DF2": -0.63, "RPBE": -0.25, "ωB97M-V": -0.73}, {"member": "3 Ge, bond to *GeH (a dimer bond)", "note": "Its own record lists a doubt.", "r²SCAN+rVV10": -1.45, "HSE06-D3(BJ)": -1.25, "rev-vdW-DF2": -1.28, "RPBE": -0.83, "ωB97M-V": -1.48}, {"member": "none, bond to *Si (a back bond)", "note": "Its own record lists a doubt.", "r²SCAN+rVV10": -0.87, "CCSD(T) on a cluster": -0.79, "HSE06-D3(BJ)": -0.64, "rev-vdW-DF2": -0.74, "RPBE": -0.33, "ωB97M-V": -0.89}, {"member": "none, bond to *SiH (a dimer bond)", "note": "Its own record lists a doubt.", "r²SCAN+rVV10": -1.59, "CCSD(T) on a cluster": -1.57, "HSE06-D3(BJ)": -1.38, "rev-vdW-DF2": -1.43, "RPBE": -0.97, "ωB97M-V": -1.64}]}]}